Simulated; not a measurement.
{"formula": "AgGaSeS", "space_group": "I2_12_12_1", "property": "surface energy and band edges", "of": {"face": "(1 1 0)", "terminations": ["S, with AgGa at 0.19 Å beneath it as cut", "Se, with AgGa at 0.10 Å beneath it as cut"]}, "method": {"name": "r²SCAN on a slab, with HSE06 for the band edges that are marked so", "program": "dft", "known_error": "In our tests on ten faces, ionisation energies were on average 0.4 eV off in HSE06 and 0.8 in r²SCAN, and up to 1.1 and 1.7 too low (MgO), and seven faces' affinities 0.3 and 0.4 eV off on average, and up to 0.9 and 1.2; the surface energy is untested."}, "notes": ["The cut breaks 2.2 Ag–S (2.55 Å), 2.2 Ag–Se (2.67 Å), 2.2 Ga–S (2.30 Å) and 2.2 Ga–Se (2.41 Å) bonds per nm², for the two new faces together.", "The slab's two sides differ, so its energy and stress are their means, and any pair of numbers is in the order of the terminations.", "The slab is bare and stoichiometric. A learned potential (PET-OMat) chose its cut and starting positions, from which r²SCAN relaxed it, with its middle held. A reconstruction may have been missed.", "The remaining notes are on the crystal's structure and ground state.", "r²SCAN puts Cu's and Ag's filled d levels too high, so such a compound's gap is typically 0.6 to 1.1 eV too narrow, and can close."], "structure": {"cell": {"a": 5.767, "b": 5.989, "c": 10.694}, "sites": [["Ag", "4c", 0, 0.25, 0.1056], ["Ga", "4c", 0, 0.25, 0.6229], ["Se", "4a", 0.2736, 0, 0.25], ["S", "4b", 0.25, 0.5467, 0]], "relaxed_in": "r²SCAN", "starting_structure": "a calculated one from the Open Quantum Materials Database", "slab": {"atoms": 40, "thickness_A": 20.8, "surface_cell": {"a": 6.77, "b": 6.77, "gamma": 104.3}}}, "values": {"mean_surface_energy_J_per_m2": 0.39, "ionisation_energy_eV": [5.93, 5.86], "electron_affinity_eV": [4.68, 4.61], "ionisation_energy_hse06_eV": [6.35, 6.29], "electron_affinity_hse06_eV": [4.48, 4.42], "mean_tensile_surface_stress_averaged_over_directions_N_per_m": 0.6, "outer_atoms_move_out_from_slab_middle_A": [{"S": 0.27}, {"Se": 0.5}]}, "ground_state": {"method": "r²SCAN", "program": "dft", "energy_above_hull_meV_per_atom": 4, "magnetic_order": "none"}, "run_times": {"this_property": ["The learned potential PET-OMat, first guess at the structure, which DFT may not use (8 atoms): 13 s on 4 vCPUs (Intel Xeon).", "The learned potential PET-OMat, screening and relaxations of candidate slabs, 3 runs (at most 128 atoms): from 42 s (1 face) to 6.8 min (14 faces) on 16 vCPUs, summing to 8.4 min.", "r²SCAN single point, 8 runs (cell with vacuum): from 18 s (24 atoms, 12 k-points) to 32 s (40 atoms, 9 k-points) on 16 vCPUs (AMD EPYC), summing to 3.2 min.", "r²SCAN single point, 7 runs: from 7 s (8 atoms, 54 k-points) to 50 s (24 atoms, 9 k-points, cell with vacuum) on 4 vCPUs (AMD EPYC), summing to 2.5 min.", "r²SCAN relaxation in a fixed cell, 6 runs (9 k-points, cell with vacuum): from 23 s (24 atoms, 5 steps) to 46 s (40 atoms, 5 steps) on 16 vCPUs (AMD EPYC), summing to 3.3 min.", "r²SCAN single point with band energies, 3 runs (cell with vacuum): from 53 s (32 atoms, 12 k-points, bands at 29 k-points) to 56 s (40 atoms, 9 k-points, bands at 20 k-points) on 16 vCPUs (AMD EPYC), summing to 2.7 min.", "r²SCAN single point with band energies, 2 runs (8 atoms, bands at 1 k-point): 6 s (48 k-points) and 8 s (75 k-points) on 4 vCPUs (AMD EPYC).", "HSE06 single point with band energies (8 atoms, 75 k-points, bands at 3 k-points): 32 s on 16 vCPUs (AMD EPYC).", "HSE06 single point, 3 runs (24 atoms, cell with vacuum): from 3.8 min to 5.9 min (both of those: 6 k-points) on 16 vCPUs (AMD EPYC), summing to 14 min.", "Together these used 8.9 vCPU-hours.", "These runs were for 3 cuts of its faces together."]}}